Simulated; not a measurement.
{"formula": "IrSe2", "space_group": "Pnma", "property": "relaxed structure and ground state", "method": {"name": "RPBE", "program": "dft", "in_general": "The crystal is relaxed with density functional theory in a plane-wave PAW code, using RPBE, a GGA functional, with spin. DFT starts from a learned potential's guess (PET-MAD or PET-OMat) where that lies near the starting structure, and from the starting structure too where the guess goes far. A few collinear magnetic orders are tried wherever a moment survives, and the relaxation keeps the starting symmetry unless such an order lowers it. All this is at 0 K, for perfectly ordered crystals, without zero-point energy, spin–orbit coupling, a Hubbard U or long-range dispersion forces."}, "values": {"volume_Å3_per_atom": 20.68, "density_g_per_cm3": 9.37, "formation_energy_eV_per_atom": -0.24, "band_gap_eV": 0.0, "magnetic_order": "none"}, "structure": {"cell": {"a": 21.425, "b": 3.822, "c": 6.062}, "sites": [["Ir", "4c", 0.0766, 0.25, 0.0681], ["Ir", "4c", 0.3048, 0.25, 0.0565], ["Se", "4c", 0.1227, 0.25, 0.4491], ["Se", "4c", 0.2611, 0.25, 0.6816], ["Se", "4c", 0.3617, 0.25, 0.4258], ["Se", "4c", 0.4903, 0.25, 0.7197]], "relaxed_in": "RPBE", "starting_structure": "a measured one from the Crystallography Open Database", "before_relaxation": {"space_group": "Pnma", "cell": {"a": 20.94, "b": 3.74, "c": 5.93}, "sites": [["Ir", "4c", 0.076, 0.25, 0.073], ["Ir", "4c", 0.304, 0.25, 0.058], ["Se", "4c", 0.121, 0.25, 0.455], ["Se", "4c", 0.263, 0.25, 0.676], ["Se", "4c", 0.363, 0.25, 0.426], ["Se", "4c", 0.493, 0.25, 0.73]]}}, "measured": ["Measured at an unlisted temperature: a = 20.940 Å, b = 3.740 Å and c = 5.930 Å (Wyckoff, Crystal Structures, volume 1, 1963; COD 9009096). The relaxed volume is 6.9% larger. In the measured cell, the relaxed fractional coordinates put every atom within 0.09 Å of its measured place."], "notes_on_the_results": {"notes": ["Relaxed IrSe₂: space group Pnma, 24 atoms in the primitive cell, 20.68 Å³ per atom, 9.37 g/cm³", "Neighbours: Ir1 has 6 Se at 2.48 to 2.56 Å [IrSe₆ octahedron, angles 81 to 101°]. Ir2 has 6 Se (1 at 2.46, 2 at 2.49 and 3 at 2.55 Å) [IrSe₆ octahedron, angles 81 to 100°]. Se1 has 3 Ir (1 at 2.51 and 2 at 2.55 Å). Se2 has 3 Ir (1 at 2.46 and 2 at 2.49 Å) and 1 Se at 2.65 Å. Se3 has 3 Ir (2 at 2.48 and 1 at 2.55 Å) and 1 Se at 2.65 Å. Se4 has 3 Ir (1 at 2.54 and 2 at 2.56 Å). The shortest Ir–Ir distance is 3.82 Å.", "Formation energy: −0.240 eV per atom, from fcc Ir (space group Fm-3m) and trigonal Se (space group P3_121).", "Magnetism: no moments. No lower state came from starting with parallel spins.", "Band gap (RPBE): none, or under 0.05 eV, as the valence and conduction bands touch or nearly do. They are at most 0.04 eV apart, and the search goes no further. The density of states at the Fermi level, averaged over about 0.1 eV, is 0.06 per eV per atom."]}, "run_times": {"this_calculation": ["RPBE single point, 3 runs (24 atoms): from 38 s (70 k-points, light settings) to 83 s (128 k-points) on 4 vCPUs (AMD EPYC), summing to 3.0 min.", "RPBE single point, 3 runs (24 atoms): from 13 s to 21 s (both of those: 70 k-points, spin-polarised, light settings) on 16 vCPUs (AMD EPYC), summing to 49 s.", "RPBE relaxation (24 atoms, 40 k-points, 8 steps): 19 s on 16 vCPUs (AMD EPYC).", "RPBE single point with band energies, 2 runs (24 atoms, 120 k-points): 17 s (bands at 18 k-points) and 25 s (bands at 114 k-points) on 16 vCPUs (AMD EPYC).", "Together these used 41 vCPU-minutes."]}}